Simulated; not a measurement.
{"formula": "GdFe5", "space_group": "P6/mmm", "property": "electric field gradients and quadrupole couplings", "method": {"name": "r²SCAN", "program": "dft", "known_error": "In our tests on 74 crystals, none a known magnet or with a U, 83 quadrupole couplings lay typically 10% from the measured ones, but small ones can be far off, and in four salts with nearly degenerate d orbitals Fe's Mössbauer splittings were mostly 1.6 to 3 times too large."}, "notes": ["The gradients are for atoms at rest. Vzz is the tensor's principal value of largest size. A coupling is the size of eQVzz/h, for the isotope's tabulated quadrupole moment Q (Stone, IAEA, INDC(NDS)-0833, 2021). A site's number counts its element's sites in the structure's order.", "Spin–orbit coupling is left out, which can move the gradients at and beside Gd. In our tests it moved some heavy elements' by next to nothing, and Bi's in Bi₂Se₃ by over half.", "The gradient at Gd is less sure than the known error says: in our tests on three metals, Gd's was 0.4 to 1.6 times the measured one.", "The gradients are those of the magnetic state, whose order, uneven filling of the orbitals or slight distortion can give a site a gradient or an asymmetry that the structure's symmetry forbids. Where it makes a site's atoms differ, the largest is given. An NQR line leaves out the hyperfine field of that order, which would split it.", "The remaining notes are on the crystal's structure and ground state.", "r²SCAN puts the magnetic metals Cr, Fe and Co too low in energy beside many of their compounds, so one that has been made can seem unstable, most of all where that element is among its competing phases.", "r²SCAN can give a metal moments that are too large, or that the real one lacks, and can choose the wrong order."], "caution": "Some of these results are doubtful; see the notes after them.", "values": {"sites": {"Gd": {"Vzz_1e21_V_per_m2": 14.4, "asymmetry": 0.0, "Vzz_axis": "along c", "isotope": "155Gd", "quadrupole_coupling_size_MHz": 441, "highest_NQR_line_MHz": 221}, "Fe1": {"Vzz_1e21_V_per_m2": -6.63, "asymmetry": 0.0}, "Fe2": {"Vzz_1e21_V_per_m2": -7.18, "asymmetry": 0.82}}}, "structure": {"cell": {"a": 5.166, "c": 3.928}, "sites": [["Gd", "1a", 0, 0, 0], ["Fe", "2c", "1/3", "2/3", 0], ["Fe", "3g", 0.5, 0, 0.5]], "relaxed_in": "r²SCAN", "starting_structure": "a calculated one from the Materials Project"}, "ground_state": {"method": "r²SCAN", "program": "dft", "energy_above_hull_meV_per_atom": 4, "magnetic_order": "ferrimagnetic"}, "notes_on_the_results": {"notes": ["At Fe1 and Fe2, a coarser mesh of k-points may change the gradient by up to a quarter, or by 0.04 × 10²¹ V/m² where it is small.", "Where the asymmetry is near 1, Vzz's sign and axis say little."]}, "run_times": {"this_property": ["r²SCAN single point with electric field gradients (6 atoms, 5,376 k-points, spin-polarised): 52 s on 16 vCPUs (AMD EPYC).", "r²SCAN single point with electric field gradients (6 atoms, 2,352 k-points, spin-polarised): 85 s on 4 vCPUs (AMD EPYC).", "Together these used 20 vCPU-minutes."]}}